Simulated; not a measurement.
{"formula": "K2Cu3CoF12", "space_group": "P-1", "property": "relaxed structure and formation energy", "method": {"name": "r²SCAN+U (U = 2.3 eV on Co)", "program": "dft", "known_error": "On oxides and halides with a U in our tests, it missed measured formation enthalpies by 0.03 eV per atom and volumes by 1% on average. Its competing phases and elements may have used any of our builds. Put on one zero, their energies agreed within 0.13 meV per atom in nine of ten, but about one magnetic run in fifty ended in another state."}, "notes": ["A learned potential took the relaxation's first steps, and DFT finished it. No distortion of lower symmetry was looked for, except any that an order of spins or orbitals brings, so the crystal may be unstable against one.", "The hull is built from a list of measured and predicted phases of these elements, in the same method. Most of those were relaxed by a learned potential and then loosely by DFT, which in a few left the potential's cell as it was.", "The energies of the metals with a U, and of O₂, F₂ and Cl₂, each have a shift that is fitted to measured formation enthalpies.", "In our tests on fluorides of Cr and Co, the method favoured the metal's higher valence by about 0.2 eV per metal atom, which bears on the energy above the hull.", "A label such as Cu1 counts that element's sites, in the structure's order.", "The formation energy is relative to bcc K, fcc Cu, Co's fitted energy and F₂'s fitted energy.", "Our list of phases has no other structure of this formula, so none was compared.", "r²SCAN+U can choose the wrong magnetic order, or give one to a crystal that really has none.", "With a U, an order of the d orbitals can distort a crystal far more than it really does."], "caution": "Some of these results are doubtful; see the notes after them.", "values": {"formation_energy_eV_per_atom": -2.205, "energy_above_hull_meV_per_atom": 7, "band_gap_eV": 0.1, "gap_is_direct": true, "least_direct_gap_eV": 0.1, "density_g_per_cm3": 3.69, "volume_Å3_per_atom": 13.9, "magnetic_order": "ferrimagnetic", "kind_of_order_is_decided_in_this_method": true, "net_moment_μB_per_formula_unit": 2.0, "dimensions_of_bonding": 3, "is_polar": false, "nearest_neighbours_Å": {"Co–F": 1.79, "Cu–F": 1.87, "K–F": 2.56}, "neighbours": {"K": "10 F at 2.56 to 3.31 Å [1 more F at 3.49 Å]", "Cu1": "6 F (2 at 1.90, 2 at 1.92 and 2 at 1.93 Å) [CuF₆ octahedron, angles 86 to 94°]", "Cu2": "6 F (2 at 1.89, 2 at 1.97 and 2 at 2.07 Å) [CuF₆ octahedron, uneven bonds, angles 80 to 100°]", "Cu3": "6 F (2 at 1.87, 2 at 1.91 and 2 at 2.61 Å) [CuF₄ square; 2 more F at 3.03 Å]", "Co": "6 F (2 at 1.79 and 4 at 1.99 Å) [CoF₆ octahedron, uneven bonds, angles 85 to 95°]", "F1": "1 Cu at 1.89 Å, 1 Co at 1.99 Å (Cu–F–Co 133°) and 1 K at 2.99 Å", "F2": "2 Cu at 1.92 and 2.61 Å, 1 Co at 1.99 Å and 1 K at 3.31 Å", "F3": "2 Cu at 1.93 and 1.97 Å (131° apart) and 2 K at 2.68 and 3.02 Å", "F4": "2 Cu at 1.90 and 1.91 Å (116° apart) and 2 K at 3.13 and 3.26 Å", "F5": "1 Co at 1.79 Å and 2 K at 2.56 and 2.68 Å", "F6": "2 Cu at 1.87 and 2.07 Å (131° apart) and 2 K at 2.85 Å"}, "shortest_distances_of_other_pairs_Å": {"Cu–Cu": 3.24, "Cu–Co": 3.56, "K–Cu": 3.58, "K–K": 3.79, "K–Co": 3.81}, "lowest_mixture_of_other_formulas": [{"formula": "K3Cu5F15", "space_group": "P4/mbm", "share_of_atoms": 0.639, "formation_energy_eV_per_atom": -2.188, "structure_is_by_analogy": true}, {"formula": "KCoF4", "space_group": "Pbcm", "share_of_atoms": 0.167, "formation_energy_eV_per_atom": -2.542, "structure_is_by_analogy": true}, {"formula": "CoF3", "space_group": "C2/c", "share_of_atoms": 0.111, "formation_energy_eV_per_atom": -2.131}, {"formula": "CuF2", "space_group": "P2_1/c", "share_of_atoms": 0.083, "formation_energy_eV_per_atom": -1.847, "structure_is_from": "the Materials Project"}], "energy_above_that_mixture_meV_per_atom": 7}, "structure": {"cell": {"a": 6.474, "b": 7.093, "c": 7.121, "alpha": 61.43, "beta": 88.26, "gamma": 63.62}, "sites": [["K", "2i", 0.3968, 0.6726, 0.6901], ["Cu", "1a", 0, 0, 0], ["Cu", "1c", 0, 0.5, 0], ["Cu", "1d", 0.5, 0, 0], ["Co", "1g", 0, 0.5, 0.5], ["F", "2i", 0.0489, 0.3601, 0.3071], ["F", "2i", 0.1077, 0.156, 0.745], ["F", "2i", 0.1329, 0.7083, 0.9815], ["F", "2i", 0.2997, 0.8839, 0.1632], ["F", "2i", 0.3013, 0.437, 0.5321], ["F", "2i", 0.3542, 0.2728, 0.0325]], "relaxed_in": "r²SCAN+U (U = 2.3 eV on Co)", "before_relaxation": {"source": "a calculated one from the Alexandria database", "space_group": "R-3m", "cell": {"a": 7.211, "c": 17.843}, "sites": [["K", "6c", 0, 0, 0.3801], ["Cu", "9d", 0.5, 0, 0.5], ["Co", "3a", 0, 0, 0], ["F", "18h", 0.1323, 0.8677, 0.9434], ["F", "18h", 0.1338, 0.8662, 0.1912]]}}, "notes_on_the_results": {"notes": ["The crystal's relaxation moved far from the starting structure.", "The crystal's relaxation began in space group R-3m with 18 atoms in the primitive cell, and didn't keep that symmetry.", "Through their 6 F, Cu1 and Cu3 each share edges with 2 Cu, and corners with 2 Cu (Cu–F–Cu 131°) and 2 Co. Through its 6 F, Cu2 shares corners with 4 Cu (Cu–F–Cu 131°) and 2 Co. Through its 6 F, Co shares corners with 6 Cu. That count leaves out K.", "Occupations of the d shells' natural orbitals, out of 1 for each spin, with U = 2.3 eV on Co: Co, majority 1.00 × 3, 0.99, 0.98 and minority 1.00, 0.32, 0.16, 0.15, 0.13.", "The electrons with a U may settle in several states, and this is the lowest that a search found in this cell. The orbitals with a U have less symmetry than the starting structure, and the atoms were free to follow.", "The band gap is direct, at the zone-boundary point k = (0.5, 0.5, 0). Both edges of the gap belong to the majority spin. The conduction bands are as low at the zone-boundary point k = (0, 0.5, 0), to within 0.01 eV. Here k is in the reciprocal axes of the conventional cell.", "The crystal has moments on Cu, which has no U, and in our tests on such compounds so narrow a gap in r²SCAN+U was typically a seventh of HSE06's."]}, "run_times": {"relaxation_and_ground_state": ["The learned potential PET-OMat, first guess at the structure, which DFT may not use (18 atoms): 12 s on 4 vCPUs (AMD EPYC).", "r²SCAN+U single point, 5 runs (18 atoms, spin-polarised): from 19 s (3×3×3 k-mesh, light settings) to 72 s (4×4×4 k-mesh, light settings) on 4 vCPUs (Intel Xeon), summing to 3.4 min.", "r²SCAN+U single point, 62 runs: from 6 s (18 atoms, 36 k-points, spin-polarised) to 7.6 min (36 atoms, 192 k-points, spin-polarised) on 16 vCPUs, summing to 53 min.", "r²SCAN+U search for the lowest filling of the orbitals, 3 runs (18 atoms, spin-polarised, light settings): from 35 s (12 k-points) to 12 min (2×2×2 k-mesh) on 4 vCPUs (Intel Xeon), summing to 17 min.", "r²SCAN+U relaxation, 23 runs (spin-polarised): from 29 s (18 atoms, 180 k-points, 4 steps) to 12 min (36 atoms, 48 k-points, 33 steps) on 16 vCPUs, summing to 70 min.", "r²SCAN+U single point with band energies, 2 runs (18 atoms, 384 k-points, spin-polarised): 30 s (bands at 52 k-points) and 43 s (bands at 301 k-points) on 16 vCPUs (AMD EPYC).", "Together these used 35 vCPU-hours."]}}